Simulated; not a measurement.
{"formula": "CaTiO3", "space_group": "Cmcm", "property": "phonon spectrum", "method": {"name": "harmonic phonons by finite displacements in r²SCAN", "program": "Our DFT code for the forces and phonopy 4.13 for the interpolation, with our own scripts for the force constants and sums", "known_error": "In our tests of r²SCAN, 11 of 136 crystals with a measured structure had an imaginary mode, and in 7 crystals whose lowest mode was at 20i to 73i cm⁻¹, VASP's lay within 9 cm⁻¹ of it."}, "notes": ["The force constants are from frozen waves at 6 distinct wavevectors, on a superlattice that is at least 10 Å across.", "The LO–TO splitting is from Born charges and ε∞ found by perturbation theory in our DFT code with r²SCAN.", "The zone's boundary is listed only where a wave doubles the cell.", "The dispersion's lines are in the reciprocal axes of the conventional cell, and run from Γ up to the wave that doubles the primitive cell. A point with * is interpolated, which is least sure for the lowest branches, and can make a real mode imaginary. At ζ = 0 the longitudinal modes have their shift for that direction.", "A negative frequency is an imaginary one.", "Wavevectors q are in the reciprocal axes of the conventional cell.", "The remaining notes are on the crystal's structure and ground state.", "A real form can lie above another if it is made at high pressure or temperature. DFT can also misrank two forms, as r²SCAN puts rutile above anatase, and hcp Co above bcc.", "The gap in r²SCAN is typically 20 to 30% too narrow, by our tests."], "caution": "Some of these results are doubtful; see the notes after them.", "structure": {"cell": {"a": 7.599, "b": 7.675, "c": 7.668}, "sites": [["Ca", "4c", 0, 0.0097, 0.25], ["Ca", "4c", 0, 0.5148, 0.25], ["Ti", "8d", 0.25, 0.25, 0], ["O", "8e", 0.2052, 0, 0], ["O", "8f", 0, 0.2919, 0.0438], ["O", "8g", 0.2048, 0.745, 0.25]], "relaxed_in": "r²SCAN", "starting_structure": "a calculated one from the Materials Project"}, "values": {"has_imaginary_modes": true, "most_imaginary_frequency_cm-1": -118, "most_imaginary_at": "Γ", "highest_frequency_cm-1": 834, "optical_frequencies_at_gamma_cm-1": [-118, -82, -51, 59, 91, 106, 125, 127, 136, 136, 151, 160, 163, 165, 172, 181, 186, 191, 192, 204, 231, 231, 237, 246, 280, 285, 292, 296, 304, 333, 339, 342, 343, 359, 373, 432, 436, 439, 459, 461, 465, 465, 492, 495, 496, 498, 506, 510, 512, 527, 529, 543, 547, 567, 768, 794, 831], "frequencies_at_zone_boundary_cm-1": {"q = (0, 0, 1/2)": [-54, -54, 54, 54, 112, 112, 114, 114, 131, 131, 138, 138, 157, 157, 166, 166, 173, 173, 181, 181, 219, 219, 225, 225, 247, 247, 292, 292, 300, 300, 304, 304, 326, 326, 336, 336, 402, 402, 410, 410, 475, 475, 476, 476, 483, 483, 501, 501, 512, 512, 514, 514, 519, 519, 538, 538, 786, 786, 817, 817], "q = (1, 0, 0)": [-23, 62, 75, 95, 96, 97, 112, 113, 124, 128, 129, 136, 139, 143, 158, 172, 173, 183, 188, 194, 198, 226, 248, 253, 254, 271, 282, 292, 294, 298, 314, 326, 330, 337, 338, 338, 367, 378, 383, 398, 444, 466, 478, 480, 486, 506, 507, 507, 507, 515, 520, 523, 526, 529, 557, 567, 742, 768, 794, 809], "q = (1/2, 1/2, 1/2)": [84, 84, 101, 101, 117, 117, 127, 127, 138, 138, 148, 148, 167, 167, 184, 184, 211, 211, 230, 230, 272, 272, 281, 281, 297, 297, 305, 305, 324, 324, 329, 329, 336, 336, 346, 346, 384, 384, 392, 392, 401, 401, 418, 418, 500, 500, 510, 510, 515, 515, 523, 523, 529, 529, 535, 535, 809, 809, 810, 810], "q = (1/2, 1/2, 0)": [85, 90, 98, 107, 107, 113, 120, 133, 137, 138, 151, 157, 172, 175, 178, 184, 186, 200, 203, 212, 238, 248, 249, 249, 262, 296, 299, 302, 303, 304, 313, 324, 348, 350, 360, 362, 367, 380, 393, 413, 426, 426, 433, 439, 497, 501, 504, 508, 516, 518, 523, 524, 529, 532, 534, 539, 788, 790, 812, 813], "q = (1, 0, 1/2)": [91, 91, 99, 99, 106, 106, 115, 115, 128, 128, 134, 134, 156, 156, 166, 166, 190, 190, 232, 232, 234, 234, 247, 247, 251, 251, 302, 302, 308, 308, 327, 327, 342, 342, 366, 366, 391, 391, 400, 400, 423, 423, 440, 440, 480, 480, 495, 495, 529, 529, 529, 529, 543, 543, 550, 550, 778, 778, 798, 798]}, "dispersion_cm-1": {"(ζ, 0, 0)": {"ζ = 0": [-118, -51, 0, 0, 0, 59, 91, 106, 125, 127, 127, 136, 151, 160, 163, 165, 172, 180, 186, 191, 192, 204, 231, 231, 237, 246, 276, 285, 289, 292, 304, 333, 339, 342, 343, 359, 373, 427, 432, 436, 459, 461, 465, 465, 478, 495, 496, 496, 498, 506, 510, 512, 527, 543, 547, 567, 768, 771, 794, 831], "ζ = 1/2*": [-92, 81, 96, 111, 119, 120, 123, 130, 133, 134, 150, 161, 164, 169, 172, 178, 178, 186, 195, 198, 204, 231, 234, 252, 253, 279, 281, 301, 308, 310, 311, 324, 335, 339, 343, 361, 368, 400, 408, 410, 424, 428, 477, 488, 488, 490, 503, 504, 514, 521, 526, 526, 534, 535, 551, 554, 781, 785, 792, 830], "ζ = 1": [-23, 62, 75, 95, 96, 97, 112, 113, 124, 128, 129, 136, 139, 143, 158, 172, 173, 183, 188, 194, 198, 226, 248, 253, 254, 271, 282, 292, 294, 298, 314, 326, 330, 337, 338, 338, 367, 378, 383, 398, 444, 466, 478, 480, 486, 506, 507, 507, 507, 515, 520, 523, 526, 529, 557, 567, 742, 768, 794, 809]}, "(0, ζ, 0)": {"ζ = 0": [-118, -82, 0, 0, 0, 59, 91, 106, 125, 127, 131, 135, 136, 151, 163, 165, 172, 181, 186, 191, 192, 202, 231, 231, 237, 246, 280, 284, 292, 296, 304, 323, 339, 342, 343, 359, 370, 432, 436, 439, 459, 461, 465, 465, 484, 492, 495, 496, 498, 506, 510, 512, 527, 529, 547, 565, 768, 794, 794, 831], "ζ = 1/2*": [-37, 68, 81, 95, 96, 109, 113, 120, 125, 131, 133, 146, 151, 158, 169, 178, 186, 187, 190, 203, 225, 227, 230, 244, 253, 260, 265, 266, 305, 306, 315, 320, 331, 339, 340, 367, 378, 384, 407, 418, 421, 426, 467, 479, 481, 482, 489, 496, 504, 517, 517, 520, 521, 538, 544, 549, 770, 792, 794, 818], "ζ = 1": [-23, 62, 75, 95, 96, 97, 112, 113, 124, 128, 129, 136, 139, 143, 158, 172, 173, 183, 188, 194, 198, 226, 248, 253, 254, 271, 282, 292, 294, 298, 314, 326, 330, 337, 338, 338, 367, 378, 383, 398, 444, 466, 478, 480, 486, 506, 507, 507, 507, 515, 520, 523, 526, 529, 557, 567, 742, 768, 794, 809]}, "(0, 0, ζ)": {"ζ = 0": [-118, -82, -51, 0, 0, 0, 91, 106, 125, 127, 134, 135, 136, 160, 160, 165, 172, 181, 186, 191, 192, 204, 229, 231, 237, 246, 280, 285, 292, 296, 303, 333, 339, 342, 343, 359, 373, 419, 436, 439, 459, 461, 465, 465, 477, 492, 495, 496, 498, 506, 512, 519, 527, 529, 543, 567, 768, 794, 794, 831], "ζ = 1/4*": [-93, -68, -25, 60, 65, 87, 92, 94, 125, 142, 145, 149, 151, 154, 165, 165, 170, 176, 180, 200, 210, 212, 224, 234, 240, 241, 255, 282, 289, 294, 307, 321, 332, 333, 350, 368, 389, 406, 420, 427, 463, 463, 470, 480, 485, 488, 492, 495, 501, 509, 511, 524, 525, 525, 536, 555, 775, 793, 801, 829], "ζ = 1/2": [-54, -54, 54, 54, 112, 112, 114, 114, 131, 131, 138, 138, 157, 157, 166, 166, 173, 173, 181, 181, 219, 219, 225, 225, 247, 247, 292, 292, 300, 300, 304, 304, 326, 326, 336, 336, 402, 402, 410, 410, 475, 475, 476, 476, 483, 483, 501, 501, 512, 512, 514, 514, 519, 519, 538, 538, 786, 786, 817, 817]}}, "density_of_states": {"bin_width_cm-1": 50, "percent_of_modes": [1, 4, 13, 12, 9, 8, 10, 7, 6, 6, 16, 1, 0, 0, 0, 4, 3], "percent_imaginary": 0.8}, "mean_frequency_cm-1": null, "zero_point_energy_meV_per_atom": null, "vibrational_entropy_J_per_K_mol_atoms": null, "isochoric_heat_capacity_J_per_K_mol_atoms": null}, "ground_state": {"method": "r²SCAN", "program": "our DFT code", "energy_above_hull_meV_per_atom": 12, "magnetic_order": "none"}, "notes_on_the_results": {"notes": ["There are imaginary modes at 3 of the 6 wavevectors that were calculated. The lowest calculated mode is 118i cm⁻¹ at Γ. It has 79% of its kinetic energy on O and 21% on Ca. O moves furthest. So the crystal would distort at 0 K, unless zero-point motion prevents it. Heat can make such a structure stable, which harmonic phonons can't show.", "The optical frequencies at Γ are without the shift of the longitudinal modes, which takes none above the highest.", "The sums over the modes don't count as values, since they need every mode to be real. With every imaginary mode, which is 0.8% of all, taken as a real one of the same size, the sums over the zone give a mean frequency of 338 cm⁻¹, a zero-point energy of 62.9 meV per atom, and at 298 K an entropy of 20.3 and a heat capacity of 19.6 J/(K·mol of atoms). The lowest gap in the spectrum runs from 567 to 742 cm⁻¹.", "The remaining notes are on the crystal's structure and ground state.", "The crystal lies 12 meV per atom above another structure of this formula, a measured one (COD 1567488) in space group Pnma."]}, "run_times": {"this_property": ["Our DFT code, r²SCAN single point, 23 runs (20 atoms, 64 k-points): 17 to 30 s each on 4 vCPUs (AMD EPYC), summing to 10 min.", "Our DFT code, r²SCAN single point, 60 runs (40 atoms, 32 k-points): 15 to 29 s each on 16 vCPUs (AMD EPYC), summing to 20 min.", "Our DFT code, r²SCAN DFPT permittivity and Born charges with their ground state (20 atoms, 72 k-points, further k-points of its own for the field's response): 18 s on 16 vCPUs (AMD EPYC).", "phonopy, phonon spectrum and thermal properties from given force constants (20 atoms): 5 s on 4 vCPUs (AMD EPYC).", "phonopy, phonon density of states from given force constants (20 atoms): 3 s on 4 vCPUs (AMD EPYC).", "phonopy, phonon dispersion from given force constants (20 atoms): 2 s on 4 vCPUs (AMD EPYC).", "Together these used 6.1 vCPU-hours."]}}